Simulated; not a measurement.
{"material": "amorphous In₃₅Sn₃₅Ge₃₀ oxide", "nominal_atomic_percent": {"Ge": 10.62, "In": 12.39, "O": 64.6, "Sn": 12.39}, "how_its_cells_were_made": "The learned potential PET-MAD-S 1.6 cooled 6 melts of about 97 atoms (starting temperature 3500 to 4000 K) at 78 to 88 K/ps, with its pressure corrected to DFT's, to 45% of their starting temperature, and then to 300 K in a few ps. VASP, in r²SCAN+rVV10 without spin, then relaxed each glass's atoms and volume at 0 K. Springs kept the hot anions from pairing. So fast a quench leaves more disorder than a real glass has, and the composition may really crystallise or unmix.", "cell": "Number 6 of 6. One cell's values scatter about the glass's.", "atoms_in_the_cell": {"Ge": 10, "In": 12, "O": 62, "Sn": 12}, "structure": {"method": "A learned potential's quench, last relaxed in r²SCAN+rVV10 by our DFT code.", "cubic_cell_side_angstrom": 10.738, "positions_angstrom": {"Ge": [[6.32, 4.99, 0.89], [5.89, 1.07, 3.69], [6.3, 7.69, 4.76], [0.37, 4.44, 9.85], [5.84, 0.48, 0.54], [10.14, 9.79, 0.87], [2.73, 0.5, 4.67], [3.27, 4.3, 8.27], [6.3, 4.49, 4.07], [9.44, 4.29, 4.67]], "In": [[4.49, 8.81, 2.44], [0.87, 2.46, 6.48], [8.77, 2.32, 1.53], [4.51, 1.4, 6.98], [4.06, 3.31, 1.75], [0.51, 9.72, 6.78], [5.94, 6.4, 8.49], [9.34, 7.24, 5.43], [3.18, 5.09, 5.11], [10.33, 1.46, 9.43], [9.58, 5.55, 1.77], [1.58, 8.47, 3.59]], "O": [[4.79, 8.32, 9.0], [5.05, 4.26, 5.25], [5.63, 5.06, 2.52], [7.82, 8.61, 4.9], [7.86, 3.67, 4.14], [7.94, 10.37, 7.89], [7.97, 4.42, 1.15], [9.73, 5.92, 3.8], [7.52, 7.81, 8.71], [9.17, 5.31, 6.21], [3.91, 9.55, 0.6], [3.89, 5.12, 0.74], [2.82, 7.39, 2.37], [2.33, 8.86, 7.67], [1.98, 2.22, 1.53], [2.11, 4.57, 9.6], [9.34, 1.08, 3.07], [9.9, 0.73, 0.51], [9.02, 7.12, 0.44], [2.59, 1.22, 6.36], [8.43, 2.3, 8.7], [2.2, 9.63, 5.29], [7.16, 1.65, 0.38], [10.03, 3.63, 2.68], [0.11, 3.47, 8.25], [2.73, 4.08, 3.31], [9.87, 5.59, 9.08], [8.82, 9.25, 1.98], [6.44, 2.08, 7.11], [1.25, 1.35, 4.25], [4.05, 5.81, 8.08], [7.08, 4.57, 8.45], [4.31, 1.37, 0.94], [5.63, 7.44, 6.48], [2.43, 4.01, 6.76], [0.92, 9.64, 1.72], [6.28, 6.54, 0.07], [6.32, 7.83, 2.63], [10.11, 9.24, 9.93], [1.86, 7.58, 10.14], [4.47, 1.0, 4.74], [4.91, 10.07, 7.05], [5.97, 10.63, 2.35], [1.99, 0.06, 9.96], [0.29, 0.81, 7.68], [5.62, 3.7, 10.69], [10.29, 3.17, 10.71], [0.63, 5.43, 0.73], [7.2, 0.55, 4.75], [5.54, 0.68, 9.41], [10.16, 7.97, 7.27], [6.67, 9.63, 10.72], [7.0, 6.1, 4.59], [4.32, 2.9, 8.5], [2.67, 7.07, 5.27], [3.01, 10.38, 3.02], [9.24, 2.77, 6.19], [4.84, 8.69, 4.5], [5.78, 2.67, 3.04], [9.61, 10.72, 5.73], [0.45, 3.87, 4.92], [10.45, 8.69, 4.35]], "Sn": [[2.43, 6.3, 0.71], [8.93, 4.1, 7.8], [7.35, 8.07, 0.99], [9.46, 7.57, 9.12], [8.14, 1.1, 6.59], [8.92, 10.14, 3.95], [6.29, 9.62, 8.56], [2.98, 9.08, 9.54], [3.81, 8.43, 6.34], [6.42, 2.63, 9.17], [1.08, 2.97, 3.14], [2.51, 0.32, 1.13]]}}, "density": {"method": "The volume that VASP's r²SCAN+rVV10 gave after the learned potential's quench.", "known_error": "It was 4% from the measured density (root mean square) in 45 oxide glasses and dense films.", "g_per_cm3": 6.06}, "thermal_conductivity": {"method": "Calculated by the harmonic theory of Allen and Feldman, in r²SCAN+rVV10 without spin, by our plane-wave PAW DFT code. That relaxed the cell's atoms again at its volume, to 0.003 eV/Å, and found its force constants by perturbation theory, at 500 eV and Γ. They were interpolated to 4×4×4 wavevectors, with the long-ranged forces of the Born charges. A mode's diffusivity sums its couplings to the others by the heat flux, and we gave that sum's delta function a Gaussian's standard deviation of 1.1 meV, which is four spacings of the lower half of the modes. The modes have Bose–Einstein statistics, and the structure is frozen at every temperature. Anharmonicity, the long free paths of sound waves, any electrons' heat and a film's interfaces are left out.", "known_error": "It usually reads low, and it failed its check on films. For about 55 bulk oxide glasses at room temperature, it gave a median 0.8 of the measured value, and 0.65 to 1.1 for eight in ten. About a quarter of those were measured as diffusivities, which we multiplied by our own heat capacities. For 19 oxide and nitride films the median was 0.8 too, but that range was 0.5 to 1.6, and it predicted the changes between one laboratory's films no better than assuming none. In–Zn and In–Ga–Zn oxides read 0.45 to 0.75, and no oxide of Hf or Zr could be checked. Other temperatures are nearly unchecked, and the cold values can be much lower still, as Si₃N₄'s was at 100 K.", "at_300_k_w_per_m_k": 0.755, "along_x_y_and_z_at_300_k_w_per_m_k": [0.746, 0.75, 0.77], "by_temperature_w_per_m_k": {"100 K": 0.436, "150 K": 0.568, "200 K": 0.654, "250 K": 0.714, "300 K": 0.755, "400 K": 0.807, "500 K": 0.836, "600 K": 0.853}}, "dielectric_response": {"method": "Perturbation theory in r²SCAN+rVV10 by our DFT code, on a shifted 2×2×2 mesh, with the ions' part from the harmonic modes at Γ. One soft mode can dominate that part in a cell.", "known_error": "These weren't themselves checked against measurements. In 356 oxide cells both constants were a median 2% above those of a method in VASP, whose static constant erred by about 25% against measured oxides. That one was 1.6 to 1.8 times too high for five of nine films with much La or Zr, and only 0.4 to 0.6 of the four highest measured constants, those of Nb₂O₅, SrTa₂O₆, LaLuO₃ and a bismuth borate.", "electronic_dielectric_constant": 4.03, "static_dielectric_constant": 14.9, "mean_born_charges_e": {"Ge": 3.67, "In": 3.37, "O": -2.02, "Sn": 4.01}}, "run_times": ["r²SCAN+rVV10 relaxation, perturbation theory with a field and Allen–Feldman sums in our DFT code (96 atoms): 587 s on 16 vCPUs (AMD EPYC)."]}